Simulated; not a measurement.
{"property": "binding energies and charge levels of a defect pair", "host": "fluorite CaF₂", "formula": "CaF2", "space_group": "Fm-3m", "defect": "an interstitial F next to an interstitial F", "symbol": "F_i–F_i", "method": "The defects' values and the gaps are calculated by DFT, and not measured. The main ones are the hybrid HSE06's, with PBE0's and r²SCAN's beside them where those were obtained. The program is the DFT code (and for some runs version 0.2.0), a plane-wave PAW code, at 420 eV, with one mean-value k-point in each supercell. In every functional the cell is held at r²SCAN's lattice, and the host's sites and the distances between them are r²SCAN's. At each charge r²SCAN relaxed many starts in the small cell (sites, bonds made or broken, spins and random moves), and the best of those in the main cell. HSE06 then relaxed the best few at the charges that might be stable, with further starts where a carrier might settle on one atom. PBE0, whose gap is wider, relaxed HSE06's lowest states again. Charged cells have Kumagai and Oba's correction (Phys. Rev. B 89, 195205), by our own code, with the static permittivity. Band edges are the perfect crystal's in the same functional, a hybrid's from a coarse mesh plus r²SCAN's change to a fine one, and they aren't shifted to the measured gap. As a check of the size, r²SCAN's lowest structures were relaxed again in the large cell. There is no spin–orbit coupling, dispersion term or vibrational energy. Each run's spin is collinear and fixed. Open shells with no net spin were tried only on dangling bonds in a covalent crystal, or where some moments had turned over by themselves. Holes on separate anions were mostly tried only with parallel spins, so their net spin is undecided.", "known_error": "Against 60 measured levels of pairs, most of them in Si and none a deep one in an oxide, this method's HSE06 missed by 0.09 eV on average and by at most 0.42, so close levels or spins may be in the wrong order, and 14 of the 60 came out metastable or at or beyond a band's edge. Against 18 measured binding energies HSE06 missed by 0.21 eV on average and by at most 0.74, nearly always binding too strongly. Other functionals' values weren't checked against measurements. Levels in wide-gap oxides and nitrides are probably less sure, since they move with the share of exact exchange. The large cell moved about 95% of r²SCAN's levels and bindings by 0.09 eV or less, though it tends to move a layered host's further. Searching 61 defects again, with three times the random moves, found a lower state in HSE06 for 5 of them, by 0.2 to 0.5 eV, and at 7 of 183 stable charges.", "definitions": "The two parts are nearest neighbours of their kinds of site, and an interstitial lies beside its partner or on an atom beside it. A binding energy is the separate parts' energy less the pair's, so it's positive where they attract. At a fixed charge the parts share it in the cheapest way that their counted states allow, which may leave a hole (h⁺) or an electron (e⁻) to the crystal. At a given Fermi level each has its own stable charge, and electrons come and go at that level. A neutral defect is the lowest of its neutral state and its charged ones with their carriers given to the crystal, at the band's edge or self-trapped. Each charge has the lowest sites, shape and spin that were found for it, so a level may join states on unlike sites. Levels are thermodynamic. Stable charges, structures and unlabelled values are HSE06's. A level at or just beyond an edge is of a localised state, and may lie inside the real gap, above all where HSE06's is too narrow. Another functional's values are for the same charges, from its own valence band, and may lie outside its own gap. They're left out where no such state was obtained in it, or its lowest isn't counted. A state isn't counted if a carrier has over 30% of its weight spread on the far half of the atoms, so shallow, hydrogen-like levels are missing, and such a donor or acceptor shows as charged across the gap. Nor is one in which the host breaks down at an extreme charge, by joining its anions with more holes than the parts bring or by further atoms leaving their sites, though most that have a milder charge's shape do count, as do most pairs with v_O at +2. Such states weren't searched in full. A state's energy is its cell's less the perfect cell's, with its electrons exchanged at the valence band's top and no reservoir for its atoms. Its nearest atoms are in Å from its middle. An atom's moment is the spin in its share of the cell, which can be a neighbour's dangling bond's. A small v is a vacancy.", "notes_with_values_in_HSE06_unless_they_name_another_method": ["Some of these results are doubtful; see the notes after them."], "band_gap_eV": {"HSE06": 9.45, "PBE0": 10.22, "r2SCAN": 8.03}, "binding_energies": {"at_fixed_charge": [{"reaction": "F_i(0) + F_i(+1) → F_i–F_i(+1)", "binding_eV": {"HSE06": 0.4, "PBE0": 0.4, "r2SCAN": 0.36, "r2SCAN_in_the_large_cell": 0.36}}, {"reaction": "F_i(0) + F_i(0) → F_i–F_i(0)", "binding_eV": {"HSE06": 0.15, "PBE0": 0.14, "r2SCAN": 0.13, "r2SCAN_in_the_large_cell": 0.14}}, {"reaction": "F_i(-1) + F_i(0) → F_i–F_i(-1)", "binding_eV": {"HSE06": 0.11, "PBE0": 0.11, "r2SCAN": 0.1, "r2SCAN_in_the_large_cell": 0.13}}, {"reaction": "F_i(-1) + F_i(-1) → F_i–F_i(-2)", "binding_eV": {"HSE06": -0.21, "PBE0": -0.21, "r2SCAN": -0.22, "r2SCAN_in_the_large_cell": -0.23}}], "by_fermi_level_in_HSE06": [{"fermi_level": "the host's own trapped hole's", "reaction": "F_i(+1) + F_i(+1) + e⁻ → F_i–F_i(+1)", "binding_eV": {"HSE06": 0.03}}, {"fermi_level": "mid-gap", "reaction": "F_i(-1) + F_i(-1) → F_i–F_i(-2)", "binding_eV": {"HSE06": -0.21}}, {"fermi_level": "the conduction band's bottom", "reaction": "F_i(-1) + F_i(-1) → F_i–F_i(-2)", "binding_eV": {"HSE06": -0.21}}], "between_neutral_defects_in_HSE06": {"binding_eV": {"HSE06": 0.15}, "with_their_carriers_in_the_crystal": []}}, "stable_charges_in_HSE06": [1, 0, -1, -2], "charge_transition_levels": [{"transition": "(+1/0)", "above_valence_band_eV": {"HSE06": 1.02, "PBE0": 1.41, "r2SCAN": 0.07, "r2SCAN_in_the_large_cell": 0.08}, "below_conduction_band_in_HSE06_eV": 8.43}, {"transition": "(0/-1)", "above_valence_band_eV": {"HSE06": 2.01, "PBE0": 2.4, "r2SCAN": 1.04, "r2SCAN_in_the_large_cell": 1.03}, "below_conduction_band_in_HSE06_eV": 7.44}, {"transition": "(-1/-2)", "above_valence_band_eV": {"HSE06": 2.29, "PBE0": 2.68, "r2SCAN": 1.33, "r2SCAN_in_the_large_cell": 1.38}, "below_conduction_band_in_HSE06_eV": 7.16}], "parts_alone": {"F_i": {"stable_charges_in_HSE06": [1, 0, -1], "charge_transition_levels": [{"transition": "(+1/0)", "above_valence_band_eV": {"HSE06": 0.77, "PBE0": 1.16, "r2SCAN": -0.15, "r2SCAN_in_the_large_cell": -0.15}, "below_conduction_band_in_HSE06_eV": 8.68}, {"transition": "(0/-1)", "above_valence_band_eV": {"HSE06": 1.97, "PBE0": 2.36, "r2SCAN": 1.01, "r2SCAN_in_the_large_cell": 1.02}, "below_conduction_band_in_HSE06_eV": 7.48}]}}, "states": [{"method": "HSE06", "charge": 1, "stable_for_fermi_levels_eV": [0.0, 1.02], "net_spin_μB": 3, "structure": "One F lies between the sites, with 1 F at 1.90 Å and 2 Ca at 2.48 Å. One F lies between the sites, with 1 F at 1.89 Å and 2 Ca at 2.33 Å. Those two atoms are 2.73 Å apart. Of the host's other atoms, these have drawn apart: Ca–F from 2.35 to 3.10 Å and F–Ca from 2.35 to 3.14 Å. Its largest moments, in μB, are 0.61 on F, 0.57 on F, 0.50 on F, 0.47 on F, 0.41 on F and 0.37 on F.", "energy_eV": {"HSE06": -1609.021}, "of_which_Kumagai_Oba_correction_eV": 0.326, "nearest_atoms": ["F 1.06 0.85 -0.17", "F -1.06 -0.85 0.17", "F -0.32 -0.12 1.75", "F 2.43 -0.07 -1.11", "Ca 1.14 -1.59 0.31", "Ca -1.77 1.38 0.21", "Ca 1.21 1.53 -2.56", "F -0.27 -0.09 -2.07", "F -0.34 2.67 -1.18", "F -3.02 -0.08 -1.20", "F -0.27 -2.82 -1.17", "F 2.47 -0.15 1.67", "F 2.52 2.73 -1.17", "F -3.06 -0.03 1.61", "F -0.25 -2.86 1.64", "F -0.29 2.58 1.56", "Ca 3.82 1.32 0.28", "F 2.45 2.65 1.60", "Ca -1.82 -1.62 -2.54", "Ca -1.70 -1.50 2.98", "F -3.00 -2.81 1.59", "F -3.04 -2.85 -1.12", "Ca 1.09 4.00 0.22", "Ca 1.16 1.32 2.99", "F -0.27 -0.05 -3.96"], "next_state_found": {"method": "HSE06", "higher_by_eV": {"HSE06": 0.01}, "net_spin_μB": 1, "structure": "One F lies between the sites, with 1 F at 1.90 Å and 2 Ca at 2.48 to 2.49 Å. One F lies between the sites, with 1 F at 1.88 Å and 2 Ca at 2.33 Å. Those two atoms are 2.71 Å apart. Of the host's other atoms, these have drawn apart: Ca–F from 2.35 to 3.11 Å and F–Ca from 2.35 to 3.16 Å. Its largest moments, in μB, are 0.60 on F, 0.55 on F, -0.49 on F, -0.47 on F, 0.42 on F and 0.37 on F. With opposed moments it may be a broken-symmetry stand-in, in which case the true spin state and the gaps to other spins may differ."}}, {"method": "HSE06", "charge": 0, "stable_for_fermi_levels_eV": [1.02, 2.01], "net_spin_μB": 2, "structure": "One F lies between the sites, with 4 F at 1.89 to 2.45 Å and 3 Ca at 2.43 to 2.65 Å. One F lies between the sites, with 4 F at 1.89 to 2.45 Å and 3 Ca at 2.44 to 2.65 Å. Those two atoms are 2.74 Å apart. Its largest moments, in μB, are 0.59 on F, 0.59 on F, 0.38 on F and 0.38 on F.", "energy_eV": {"HSE06": -1607.997}, "of_which_Kumagai_Oba_correction_eV": 0, "nearest_atoms": ["F -0.96 -0.23 0.96", "F 0.96 0.23 -0.96", "F -0.08 -1.67 0.08", "F 0.08 1.67 -0.08", "Ca 1.42 0.00 1.42", "Ca -1.42 0.00 -1.42", "F 2.84 1.43 0.07", "F -2.84 -1.43 -0.07", "F -0.07 1.43 -2.83", "F 0.07 -1.43 2.83", "F -0.03 -1.40 -2.71", "F 0.03 1.40 2.71", "F -2.71 1.40 -0.03", "F 2.71 -1.40 0.03", "Ca 1.45 2.79 -1.45", "Ca -1.45 -2.79 1.45", "F -2.74 -1.39 2.74", "F 2.74 1.39 -2.74", "F -2.71 1.36 2.71", "F 2.71 -1.36 -2.71", "Ca -1.40 2.78 1.40", "Ca 1.40 -2.78 -1.40", "Ca -1.33 -0.02 4.06", "Ca 1.33 0.02 -4.06", "Ca -4.06 -0.02 1.33", "Ca 4.06 0.02 -1.33"], "next_state_found": {"method": "HSE06", "higher_by_eV": {"HSE06": 0.07}, "net_spin_μB": 2, "structure": "One F lies between the sites, with 4 F at 1.92 to 2.45 Å and 3 Ca at 2.56 to 2.60 Å. One F lies between the sites, with 4 F at 1.92 to 2.43 Å and 3 Ca at 2.51 to 2.61 Å. Those two atoms are 3.51 Å apart. Its largest moments, in μB, are 0.64 on F, 0.62 on F, 0.35 on F and 0.34 on F."}}, {"method": "HSE06", "charge": -1, "stable_for_fermi_levels_eV": [2.01, 2.29], "net_spin_μB": 1, "structure": "One F lies between the sites, with 4 F at 1.92 to 2.43 Å and 3 Ca at 2.54 to 2.57 Å. One F lies between the sites, with 4 Ca at 2.46 to 2.64 Å and 8 F at 2.49 to 2.55 Å. Those two atoms are 6.29 Å apart. Its largest moments, in μB, are 0.61 on F and 0.36 on F.", "energy_eV": {"HSE06": -1605.988}, "of_which_Kumagai_Oba_correction_eV": 0.079, "nearest_atoms": ["F 1.25 2.60 -1.25", "F -1.25 -2.60 1.25", "F 0.13 1.51 -0.14", "F 2.91 1.35 -0.01", "F 0.00 1.35 -2.92", "F -0.01 4.25 -0.01", "Ca -1.34 -0.14 1.34", "F 0.15 -1.21 2.76", "F -2.77 -1.21 -0.16", "F 0.17 -4.07 -0.18", "F 0.15 -1.09 -0.17", "F -2.76 -1.24 2.76", "F 0.16 -4.09 2.72", "F -2.73 -4.07 -0.17", "Ca 1.51 0.08 -1.52", "Ca 1.29 -2.63 1.27", "F -2.72 -4.09 2.71", "Ca -1.28 -2.63 -1.31", "Ca 1.49 2.84 1.29", "F 2.84 4.20 -0.03", "Ca -1.29 2.84 -1.49", "F 2.86 1.39 -2.86", "F 0.03 4.20 -2.85", "Ca -1.28 -5.23 1.27", "F 2.77 4.13 -2.77", "Ca -1.29 -2.67 3.90"], "next_state_found": {"method": "HSE06", "higher_by_eV": {"HSE06": 0.08}, "net_spin_μB": 1, "structure": "One F lies between the sites, with 4 F at 1.90 to 2.44 Å and 3 Ca at 2.43 to 2.63 Å. One F lies between the sites, with 4 Ca at 2.44 to 2.76 Å and 8 F at 2.46 to 2.65 Å. Those two atoms are 3.19 Å apart. Its largest moments, in μB, are 0.61 on F and 0.36 on F."}}, {"method": "HSE06", "charge": -2, "stable_for_fermi_levels_eV": [2.29, 9.45], "net_spin_μB": 0, "structure": "One F lies between the sites, with 8 F at 2.49 to 2.53 Å and 4 Ca at 2.51 to 2.61 Å. One F lies between the sites, with 8 F at 2.49 to 2.53 Å and 4 Ca at 2.51 to 2.61 Å. Those two atoms are 6.58 Å apart.", "energy_eV": {"HSE06": -1603.699}, "of_which_Kumagai_Oba_correction_eV": 0.481, "nearest_atoms": ["F 1.34 2.69 -1.35", "F -1.34 -2.69 1.35", "F 0.10 -1.27 2.82", "F -0.10 1.27 -2.82", "F -2.82 -1.27 -0.09", "F 2.82 1.27 0.09", "F 0.12 -1.28 -0.12", "F -0.12 1.27 0.12", "F -0.09 4.17 0.09", "F 0.09 -4.17 -0.09", "F 2.82 1.29 -2.81", "F -2.82 -1.29 2.81", "Ca -1.36 -0.17 1.37", "F -0.08 4.17 -2.80", "Ca 1.36 0.17 -1.37", "F 0.08 -4.17 2.80", "F -2.80 -4.15 -0.09", "F 2.81 4.15 0.09", "F -2.80 -4.17 2.79", "F 2.80 4.17 -2.79", "Ca -1.23 2.71 -1.35", "Ca 1.23 -2.71 1.35", "Ca -1.35 -2.70 -1.23", "Ca 1.35 2.70 1.23", "Ca 1.37 2.72 -3.96", "Ca -1.37 -2.72 3.96"], "next_state_found": {"method": "HSE06", "higher_by_eV": {"HSE06": 0.2}, "net_spin_μB": 0, "structure": "One F lies between the sites, with 8 F at 2.50 to 2.52 Å and 4 Ca at 2.55 to 2.58 Å. One F lies between the sites, with 8 F at 2.50 to 2.52 Å and 4 Ca at 2.55 to 2.58 Å. Those two atoms are 3.84 Å apart."}}, {"method": "HSE06", "charge": -3, "stable_for_fermi_levels_eV": null, "net_spin_μB": 1, "structure": "One F lies between the sites, with 4 Ca at 2.28 to 2.84 Å and 8 F at 2.56 to 2.84 Å. One F lies between the sites, with 3 Ca at 2.25 to 2.26 Å and 9 F at 2.49 to 2.84 Å. One F lies between the sites, with 4 Ca at 2.27 to 2.89 Å and 8 F at 2.56 to 2.83 Å. One F lies between the sites, with 3 Ca at 2.25 to 2.26 Å and 9 F at 2.49 to 2.84 Å. A 4-fold site of F is empty, 1.78 Å from the F, 1.65 Å from the F and 1.76 Å from the F. A 4-fold site of F is empty, 2.07 Å from the F, 3.90 Å from the F and 2.07 Å from the F. The two empty sites are 2.72 Å apart. Its largest moments, in μB, are 0.22 on Ca and 0.22 on Ca.", "energy_eV": {"HSE06": -1593.472}, "of_which_Kumagai_Oba_correction_eV": 1.657}], "search": {"charges_tried": [-4, -3, -2, -1, 0, 1, 2], "r2SCAN_relaxations_in_the_small_cell": 457, "r2SCAN_relaxations_in_the_main_cell": 62, "HSE06_relaxations": 41}, "host_crystal": {"lattice": "relaxed in r²SCAN", "primitive_cell_Å": ["2.7193 -2.7193 0.0000", "-2.7193 0.0000 -2.7193", "2.7193 2.7193 0.0000"], "atoms_Å": ["Ca 0.0000 0.0000 0.0000", "F 1.3596 -1.3596 -1.3596", "F 1.3596 1.3596 -1.3596"], "static_permittivity_in_r2SCAN_xx_yy_zz": [7.2, 7.2, 7.2], "supercells": {"small": {"atoms": 72, "nearest_image_Å": 10.2}, "main": {"atoms": 120, "nearest_image_Å": 12.8, "matrix": [[-4, -3, -1], [-2, 2, 1], [-2, -3, -4]], "k_point": [0.23, -0.23, 0.25]}, "large": {"atoms": 240, "nearest_image_Å": 16.3}}}, "notes_on_the_results": {"notes_with_values_in_HSE06_unless_they_name_another_method": ["F_i–F_i(+1) has another spin within 0.1 eV, so its spin is undecided.", "F_i(+1) has another spin within 0.1 eV, so its spin is undecided.", "F_i(+1) has more of the host's atoms off their sites than at -1, so its further carriers may be held by the rearranged host as much as by the defect.", "In HSE06 the host traps a hole by itself, 0.40 eV from the band's edge, so a further one that a defect holds no more than 0.05 eV deeper isn't counted."]}, "run_times": ["search of many r²SCAN relaxations, four at a time, in the small cell, 9 runs (73 to 74 atoms): 770 to 2,507 s each on 16 vCPUs (AMD EPYC, Intel Xeon).", "r²SCAN relaxation, in the main cell, 63 runs: 36 to 317 s each on 8 vCPUs (AMD EPYC, Intel Xeon).", "HSE06 band edges, in the primitive cell (3 atoms): 7 s on 32 vCPUs (AMD EPYC).", "r²SCAN band edges, in the primitive cell, 2 runs (3 atoms): 5 to 17 s each on 32 vCPUs (AMD EPYC).", "HSE06 relaxation, in the main cell, 42 runs: 5 to 26 s each on one H100.", "r²SCAN relaxation, in the large cell, 6 runs: 4 to 14 s each on one H100.", "PBE0 relaxation, in the main cell, 6 runs: 5 to 7 s each on one H100.", "PBE0 band edges, in the primitive cell (3 atoms): 6 s on 32 vCPUs (AMD EPYC)."]}